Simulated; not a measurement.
{"formula": "Sr5Pt2Au2", "space_group": "Cmce", "property": "orbital make-up of the electronic states", "method": {"name": "r²SCAN, with Löwdin's projections of the states", "program": "our DFT code", "known_error": "In our tests on 61 crystals, our DFT code and VASP agreed within 0.05 eV on a centre and 1 point on a share nine times in ten, but another choice of orbitals often changes a share by 10 to 60% of itself, and typically moves a centre by 0.1 eV, or by 0.3 for an early metal's d and 0.7 for a metal's p."}, "notes": ["Our DFT code projects the states on free atoms' orbitals, made orthogonal by Löwdin's method, and our own script averages over energy, so counts and shares are approximate.", "A shell's centre is the mean energy of the middle 80% of its filled states, over all its element's atoms, and its marks are the means around their 10% and 90% points. Its count includes its share of the bonds, so a formally empty shell has one too.", "Energies are from the Fermi level, and states are counted down to −12 eV. A shell may have gaps between its marks, so its centre is a mean and needn't be a level. Weight in a distant band can pull a mark far out, and the centre too.", "Densities of states are of both spins, and are converged to about 5%, except beside narrow peaks and in dips. Those at the Fermi level are averaged over about 0.1 eV, so beside a steep edge they take in its tail.", "The rest of the states lies in shells that aren't named, such as most elements' outer s, or in no orbital, as between the atoms. Most metals' empty p shells aren't projected on, so their neighbours' counts and shares take in part of that weight.", "The empty d shell of Sr is projected on for the shares, and not for the counts.", "The d shell of Sr is wide enough to take in part of the neighbours' states, so its weight at the Fermi level can be too high.", "These states are calculated without spin–orbit coupling, which would split Au 5d and Pt 5d."], "structure": {"cell": {"a": 15.975, "b": 8.156, "c": 8.174}, "sites": [["Sr", "4a", 0, 0, 0], ["Sr", "16g", 0.1321, 0.17, 0.3334], ["Pt", "8f", 0, 0.1216, 0.6219], ["Au", "8d", 0.2027, 0, 0]], "relaxed_in": "r²SCAN", "starting_structure": "a calculated one from the Alexandria database"}, "values": {"filled_shells": {"Pt 5d": {"electrons_per_atom": 9.5, "centre_eV": -2.73, "lower_mark_eV": -3.4, "upper_mark_eV": -1.9}, "Au 5d": {"electrons_per_atom": 9.9, "centre_eV": -4.71, "lower_mark_eV": -4.9, "upper_mark_eV": -4.5}}, "states_at_the_fermi_level_per_eV_per_atom": 0.43, "mean_states_per_eV_per_atom_in_ranges_from_the_fermi_level": {"−1.5 to 0 eV": 0.34, "−0.3 to 0 eV": 0.36, "0 to 0.3 eV": 0.49, "0 to 1.5 eV": 0.69}, "shares_at_the_fermi_level_percent": {"Sr 4d": 55, "Pt 5d": 6, "Au 5d": 1, "the rest": 38}, "states_at_the_fermi_level_per_eV_per_atom_of_its_element": {"Sr 4d": 0.42, "Pt 5d": 0.12, "Au 5d": 0.022}}, "ground_state": {"method": "r²SCAN", "program": "our DFT code", "energy_above_hull_meV_per_atom": 12, "magnetic_order": "none"}, "notes_on_the_results": {"notes": ["Within 1.5 eV of the Fermi level the density of states, per eV and atom and averaged over about 0.1 eV, is highest (1.30) at +1.45 eV. Unaveraged, it is under 0.002, as in a gap or a very light band, from about −1.37 to −1.12 eV."]}, "run_times": {"this_property": ["Our DFT code, r²SCAN single point with density of states, 2 runs (18 atoms, 5×5×5 k-mesh, 648-point k-mesh for the density of states): 1.7 to 2.0 min each on 16 vCPUs (Intel Xeon).", "Of these, the runs added for the analysis of the shells (methods run: r²SCAN) used 31 vCPU-minutes.", "Of these, the runs added for the analysis of the Fermi level (methods run: r²SCAN) used 27 vCPU-minutes.", "A calculation may also rest on runs that weren't added for it."]}}